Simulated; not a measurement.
{"material": "amorphous Ti₀.₈Lu₀.₂O₁.₉ on GaN", "family": "amorphous insulators on GaN and silicon carbide", "design": {"channel": "GaN", "host": "Ti", "guest": "Lu", "share": 0.2, "nitrogen": 0}, "what": "one periodic stack of amorphous Ti₀.₈Lu₀.₂O₁.₉ and GaN(0001), with two interfaces", "formula": "Ga120Lu8Ti32H18N120O85", "method": "Quenched from the melt with the learned potential PET-MAD, and partly relaxed in r²SCAN with the channel's inner planes held. The barriers use this stack's line-up, HSE06 edges for the channel, and dielectric-dependent PBE0 edges for the vibrating glass. The channel is two mirrored halves, whose backs are capped with hydrogen and face each other across a gap.", "check_against_measurements": {"summary": "Barriers for holes were compared with 18 photoemission values from three groups, mostly of simple oxides on GaN. A change of insulator within one group's values was 0.63 eV off, against 1.03 eV for predicting no change, but among the metal oxides alone it was hardly better than predicting no change. Barriers for electrons failed the same check (1.6 eV off, no better than no change), and oxynitrides, the interface's own dipole and the other properties are unchecked.", "properties": {"barrier for holes": {"bar": "missed, with an error in a change of 0.63 eV, where 0.5 was allowed and predicting no change gives 1.03", "least_change_taken_as_resolved": "0.65 eV"}}, "failed": {"barrier for electrons": "an error in a change of 1.63 eV, against a bar of 0.50 and 1.60 for predicting no change"}}, "known_limit": "Against 12 measured cases on GaN and SiC, ten of this method's conduction edges were within about 0.8 eV, as often high as low. MgO's was about 3 eV too low, and that of an oxide of Al and Ti 1.5 eV too high. So a change in the barrier for electrons between insulators was no better than predicting none.", "caveats": ["By our own rule, a cell is partly crystallised if its cations' strongest Bragg peak is over half a perfect crystal's. Glassy ones have 0.15 to 0.4 of it, and some lie between.", "The hybrid's gaps of these glasses can miss those of real films by about 2 eV either way. Silica's is 9.9 eV against a measured 8.9 (Afanas'ev and Stesmans, 2000), and MgO's barriers on GaN are 2.3 eV for holes and 0.1 for electrons, against a measured 1.2 and 2.8 (Supardan and colleagues, 2019)."], "against_photoemission": "This very pair wasn't compared. In the check's TiO₂ on GaN, the insulator's conduction edge over the channel's valence edge is 0.53 eV above one group's measured value, and the barrier for holes is 0.34 eV above one group's measured value. This design may miss by another amount.", "quench_ps": 13.8, "partly_crystallised": false, "strongest_bragg_peak_of_the_cations": 0.259, "barriers_ev": {"electrons": 0.716, "holes": 0.732}, "r2scan_gap_at_one_k_point_ev": 2.401, "largest_force_left_ev_angstrom": 0.108, "structure_from_learned_potential": {"lattice_angstrom": [[9.567, 5.524, 0.0], [-9.567, 5.524, 0.0], [0.0, 0.0, 46.148]], "sites_fractional": [["Ga", 0.9989, 0.4985, 0.6074], ["Ga", 0.1668, 0.8351, 0.6077], ["Ga", 0.0007, 0.0024, 0.6076], ["Ga", 0.1665, 0.3341, 0.6068], ["Ga", 0.3305, 0.6654, 0.6085], ["Ga", 0.3347, 0.1674, 0.6048], ["Ga", 0.498, 0.4974, 0.6071], ["Ga", 0.6666, 0.8333, 0.6092], ["Ga", 0.4995, 0.9971, 0.608], ["Ga", 0.6672, 0.3337, 0.6087], ["Ga", 0.8258, 0.6634, 0.6079], ["Ga", 0.8354, 0.1673, 0.6074], ["N", 0.1646, 0.6672, 0.5943], ["N", 0.3352, 0.9989, 0.5932], ["N", 0.1666, 0.1682, 0.5931], ["N", 0.3327, 0.5007, 0.5941], ["N", 0.499, 0.8297, 0.5945], ["N", 0.5028, 0.333, 0.5931], ["N", 0.6618, 0.6669, 0.5936], ["N", 0.8324, 0.9989, 0.5942], ["N", 0.6663, 0.166, 0.595], ["N", 0.833, 0.5006, 0.5943], ["N", 0.9964, 0.8317, 0.5952], ["N", 0.9997, 0.3331, 0.593], ["Ga", 0.1665, 0.6667, 0.5519], ["Ga", 0.3339, 0.9994, 0.5513], ["Ga", 0.1662, 0.167, 0.5512], ["Ga", 0.3334, 0.5004, 0.5517], ["Ga", 0.5001, 0.8325, 0.5521], ["Ga", 0.5011, 0.3337, 0.5513], ["Ga", 0.6659, 0.6672, 0.5517], ["Ga", 0.8329, 0.9996, 0.5519], ["Ga", 0.6665, 0.1667, 0.5521], ["Ga", 0.8333, 0.5001, 0.5519], ["Ga", 0.9994, 0.833, 0.5522], ["Ga", 0.9999, 0.3332, 0.5513], ["N", 0.0, 0.5, 0.5378], ["N", 0.1667, 0.8333, 0.5378], ["N", 0.0, 0.0, 0.5378], ["N", 0.1667, 0.3333, 0.5378], ["N", 0.3333, 0.6667, 0.5378], ["N", 0.3333, 0.1667, 0.5378], ["N", 0.5, 0.5, 0.5378], ["N", 0.6667, 0.8333, 0.5378], ["N", 0.5, 0.0, 0.5378], ["N", 0.6667, 0.3333, 0.5378], ["N", 0.8333, 0.6667, 0.5378], ["N", 0.8333, 0.1667, 0.5378], ["Ga", 0.0, 0.5, 0.4954], ["Ga", 0.1667, 0.8333, 0.4954], ["Ga", 0.0, 0.0, 0.4954], ["Ga", 0.1667, 0.3333, 0.4954], ["Ga", 0.3333, 0.6667, 0.4954], ["Ga", 0.3333, 0.1667, 0.4954], ["Ga", 0.5, 0.5, 0.4954], ["Ga", 0.6667, 0.8333, 0.4954], ["Ga", 0.5, 0.0, 0.4954], ["Ga", 0.6667, 0.3333, 0.4954], ["Ga", 0.8333, 0.6667, 0.4954], ["Ga", 0.8333, 0.1667, 0.4954], ["N", 0.1667, 0.6667, 0.4816], ["N", 0.3333, 1.0, 0.4816], ["N", 0.1667, 0.1667, 0.4816], ["N", 0.3333, 0.5, 0.4816], ["N", 0.5, 0.8333, 0.4816], ["N", 0.5, 0.3333, 0.4816], ["N", 0.6667, 0.6667, 0.4816], ["N", 0.8333, 1.0, 0.4816], ["N", 0.6667, 0.1667, 0.4816], ["N", 0.8333, 0.5, 0.4816], ["N", 0.0, 0.8333, 0.4816], ["N", 1.0, 0.3333, 0.4816], ["Ga", 0.1667, 0.6667, 0.4392], ["Ga", 0.3333, 1.0, 0.4392], ["Ga", 0.1667, 0.1667, 0.4392], ["Ga", 0.3333, 0.5, 0.4392], ["Ga", 0.5, 0.8333, 0.4392], ["Ga", 0.5, 0.3333, 0.4392], ["Ga", 0.6667, 0.6667, 0.4392], ["Ga", 0.8333, 1.0, 0.4392], ["Ga", 0.6667, 0.1667, 0.4392], ["Ga", 0.8333, 0.5, 0.4392], ["Ga", 0.0, 0.8333, 0.4392], ["Ga", 1.0, 0.3333, 0.4392], ["N", 0.0, 0.5, 0.4253], ["N", 0.1667, 0.8333, 0.4253], ["N", 0.0, 0.0, 0.4253], ["N", 0.1667, 0.3333, 0.4253], ["N", 0.3333, 0.6667, 0.4253], ["N", 0.3333, 0.1667, 0.4253], ["N", 0.5, 0.5, 0.4253], ["N", 0.6667, 0.8333, 0.4253], ["N", 0.5, 0.0, 0.4253], ["N", 0.6667, 0.3333, 0.4253], ["N", 0.8333, 0.6667, 0.4253], ["N", 0.8333, 0.1667, 0.4253], ["Ga", 0.0, 0.5, 0.3829], ["Ga", 0.1667, 0.8333, 0.3829], ["Ga", 0.0, 0.0, 0.3829], ["Ga", 0.1667, 0.3333, 0.3829], ["Ga", 0.3333, 0.6667, 0.3829], ["Ga", 0.3333, 0.1667, 0.3829], ["Ga", 0.5, 0.5, 0.3829], ["Ga", 0.6667, 0.8333, 0.3829], ["Ga", 0.5, 0.0, 0.3829], ["Ga", 0.6667, 0.3333, 0.3829], ["Ga", 0.8333, 0.6667, 0.3829], ["Ga", 0.8333, 0.1667, 0.3829], ["N", 0.1667, 0.6667, 0.369], ["N", 0.3333, 1.0, 0.369], ["N", 0.1667, 0.1667, 0.369], ["N", 0.3333, 0.5, 0.369], ["N", 0.5, 0.8333, 0.369], ["N", 0.5, 0.3333, 0.369], ["N", 0.6667, 0.6667, 0.369], ["N", 0.8333, 1.0, 0.369], ["N", 0.6667, 0.1667, 0.369], ["N", 0.8333, 0.5, 0.369], ["N", 0.0, 0.8333, 0.369], ["N", 1.0, 0.3333, 0.369], ["H", 0.3333, 1.0, 0.3469], ["H", 0.1667, 0.1667, 0.3469], ["H", 0.3333, 0.5, 0.3469], ["H", 0.5, 0.8333, 0.3469], ["H", 0.6667, 0.6667, 0.3469], ["H", 0.6667, 0.1667, 0.3469], ["H", 0.8333, 0.5, 0.3469], ["H", 0.0, 0.8333, 0.3469], ["H", 1.0, 0.3333, 0.3469], ["Ga", 0.0044, 0.5064, 0.9995], ["Ga", 0.1707, 0.8368, 0.0015], ["Ga", 0.9993, 0.0039, 0.0001], ["Ga", 0.1697, 0.3379, 0.9997], ["Ga", 0.3365, 0.6705, 0.0027], ["Ga", 0.3342, 0.1696, 0.0003], ["Ga", 0.5032, 0.5046, 0.0002], ["Ga", 0.6689, 0.8356, 0.0014], ["Ga", 0.5043, 0.0029, 0.9997], ["Ga", 0.6699, 0.3351, 0.9999], ["Ga", 0.837, 0.6718, 0.9981], ["Ga", 0.8343, 0.167, 1.0], ["N", 0.1685, 0.6695, 0.0151], ["N", 0.3382, 0.0043, 0.0136], ["N", 0.1668, 0.17, 0.0136], ["N", 0.3357, 0.5021, 0.0145], ["N", 0.503, 0.8376, 0.0149], ["N", 0.5027, 0.3365, 0.0133], ["N", 0.6703, 0.6692, 0.0139], ["N", 0.8344, 0.0025, 0.0148], ["N", 0.6693, 0.1687, 0.0141], ["N", 0.836, 0.5041, 0.0128], ["N", 0.0031, 0.8381, 0.0136], ["N", 0.0012, 0.3366, 0.013], ["Ga", 0.1664, 0.6666, 0.0568], ["Ga", 0.3344, 0.0006, 0.0562], ["Ga", 0.1664, 0.167, 0.0561], ["Ga", 0.3337, 0.4998, 0.0565], ["Ga", 0.5008, 0.8344, 0.0567], ["Ga", 0.5006, 0.3339, 0.0559], ["Ga", 0.6675, 0.6669, 0.0561], ["Ga", 0.8337, 0.0005, 0.0566], ["Ga", 0.6671, 0.1668, 0.0562], ["Ga", 0.8339, 0.5009, 0.0556], ["Ga", 0.9998, 0.8337, 0.0559], ["Ga", 0.0002, 0.3338, 0.0557], ["N", 0.0, 0.5, 0.0701], ["N", 0.1667, 0.8333, 0.0701], ["N", 0.0, 0.0, 0.0701], ["N", 0.1667, 0.3333, 0.0701], ["N", 0.3333, 0.6667, 0.0701], ["N", 0.3333, 0.1667, 0.0701], ["N", 0.5, 0.5, 0.0701], ["N", 0.6667, 0.8333, 0.0701], ["N", 0.5, 0.0, 0.0701], ["N", 0.6667, 0.3333, 0.0701], ["N", 0.8333, 0.6667, 0.0701], ["N", 0.8333, 0.1667, 0.0701], ["Ga", 0.0, 0.5, 0.1126], ["Ga", 0.1667, 0.8333, 0.1126], ["Ga", 0.0, 0.0, 0.1126], ["Ga", 0.1667, 0.3333, 0.1126], ["Ga", 0.3333, 0.6667, 0.1126], ["Ga", 0.3333, 0.1667, 0.1126], ["Ga", 0.5, 0.5, 0.1126], ["Ga", 0.6667, 0.8333, 0.1126], ["Ga", 0.5, 0.0, 0.1126], ["Ga", 0.6667, 0.3333, 0.1126], ["Ga", 0.8333, 0.6667, 0.1126], ["Ga", 0.8333, 0.1667, 0.1126], ["N", 0.1667, 0.6667, 0.1264], ["N", 0.3333, 1.0, 0.1264], ["N", 0.1667, 0.1667, 0.1264], ["N", 0.3333, 0.5, 0.1264], ["N", 0.5, 0.8333, 0.1264], ["N", 0.5, 0.3333, 0.1264], ["N", 0.6667, 0.6667, 0.1264], ["N", 0.8333, 1.0, 0.1264], ["N", 0.6667, 0.1667, 0.1264], ["N", 0.8333, 0.5, 0.1264], ["N", 0.0, 0.8333, 0.1264], ["N", 1.0, 0.3333, 0.1264], ["Ga", 0.1667, 0.6667, 0.1688], ["Ga", 0.3333, 1.0, 0.1688], ["Ga", 0.1667, 0.1667, 0.1688], ["Ga", 0.3333, 0.5, 0.1688], ["Ga", 0.5, 0.8333, 0.1688], ["Ga", 0.5, 0.3333, 0.1688], ["Ga", 0.6667, 0.6667, 0.1688], ["Ga", 0.8333, 1.0, 0.1688], ["Ga", 0.6667, 0.1667, 0.1688], ["Ga", 0.8333, 0.5, 0.1688], ["Ga", 0.0, 0.8333, 0.1688], ["Ga", 1.0, 0.3333, 0.1688], ["N", 0.0, 0.5, 0.1827], ["N", 0.1667, 0.8333, 0.1827], ["N", 0.0, 0.0, 0.1827], ["N", 0.1667, 0.3333, 0.1827], ["N", 0.3333, 0.6667, 0.1827], ["N", 0.3333, 0.1667, 0.1827], ["N", 0.5, 0.5, 0.1827], ["N", 0.6667, 0.8333, 0.1827], ["N", 0.5, 0.0, 0.1827], ["N", 0.6667, 0.3333, 0.1827], ["N", 0.8333, 0.6667, 0.1827], ["N", 0.8333, 0.1667, 0.1827], ["Ga", 0.0, 0.5, 0.2251], ["Ga", 0.1667, 0.8333, 0.2251], ["Ga", 0.0, 0.0, 0.2251], ["Ga", 0.1667, 0.3333, 0.2251], ["Ga", 0.3333, 0.6667, 0.2251], ["Ga", 0.3333, 0.1667, 0.2251], ["Ga", 0.5, 0.5, 0.2251], ["Ga", 0.6667, 0.8333, 0.2251], ["Ga", 0.5, 0.0, 0.2251], ["Ga", 0.6667, 0.3333, 0.2251], ["Ga", 0.8333, 0.6667, 0.2251], ["Ga", 0.8333, 0.1667, 0.2251], ["N", 0.1667, 0.6667, 0.239], ["N", 0.3333, 1.0, 0.239], ["N", 0.1667, 0.1667, 0.239], ["N", 0.3333, 0.5, 0.239], ["N", 0.5, 0.8333, 0.239], ["N", 0.5, 0.3333, 0.239], ["N", 0.6667, 0.6667, 0.239], ["N", 0.8333, 1.0, 0.239], ["N", 0.6667, 0.1667, 0.239], ["N", 0.8333, 0.5, 0.239], ["N", 0.0, 0.8333, 0.239], ["N", 1.0, 0.3333, 0.239], ["H", 0.3333, 1.0, 0.2611], ["H", 0.1667, 0.1667, 0.2611], ["H", 0.3333, 0.5, 0.2611], ["H", 0.5, 0.8333, 0.2611], ["H", 0.6667, 0.6667, 0.2611], ["H", 0.6667, 0.1667, 0.2611], ["H", 0.8333, 0.5, 0.2611], ["H", 0.0, 0.8333, 0.2611], ["H", 1.0, 0.3333, 0.2611], ["O", 0.6083, 0.6039, 0.8784], ["O", 0.1545, 0.3454, 0.6471], ["O", 0.6554, 0.3197, 0.7324], ["O", 0.5241, 0.1551, 0.8463], ["O", 0.6431, 0.5826, 0.6959], ["Ti", 0.9911, 0.6669, 0.7006], ["O", 0.67, 0.1537, 0.6888], ["O", 0.2924, 0.4717, 0.6989], ["O", 0.3129, 0.9902, 0.6924], ["Ti", 0.9453, 0.5791, 0.8858], ["Ti", 0.8383, 0.0063, 0.9358], ["Ti", 0.1729, 0.4895, 0.67], ["O", 0.1764, 0.0566, 0.9072], ["O", 0.3821, 0.0616, 0.7979], ["Ti", 0.3179, 0.8433, 0.6745], ["O", 0.0386, 0.2622, 0.858], ["Ti", 0.4474, 0.4786, 0.8616], ["Lu", 0.6851, 0.3952, 0.7744], ["Ti", 0.3414, 0.6889, 0.8848], ["O", 0.9929, 0.4714, 0.6472], ["O", 0.1876, 0.6539, 0.8652], ["Ti", 0.6278, 0.1767, 0.9352], ["O", 0.843, 0.1609, 0.9596], ["O", 0.9475, 0.1419, 0.9086], ["O", 0.7956, 0.1134, 0.7487], ["O", 0.8071, 0.2925, 0.846], ["O", 0.1335, 0.2521, 0.7403], ["Ti", 0.4058, 0.1902, 0.8268], ["O", 0.5264, 0.0053, 0.959], ["Ti", 0.4017, 0.4359, 0.7876], ["O", 0.6208, 0.8607, 0.7571], ["O", 0.4188, 0.4045, 0.7456], ["O", 0.5772, 0.9666, 0.8056], ["O", 0.8848, 0.5608, 0.7867], ["O", 0.8907, 0.8915, 0.7505], ["Ti", 0.9939, 0.1604, 0.6722], ["O", 0.843, 0.6897, 0.9587], ["O", 0.3162, 0.1645, 0.9609], ["O", 0.1607, 0.1619, 0.6905], ["O", 0.7304, 0.0473, 0.857], ["O", 0.999, 0.332, 0.6896], ["O", 0.2302, 0.3017, 0.7969], ["Ti", 0.343, 0.4978, 0.9379], ["O", 0.4889, 0.1781, 0.9145], ["Ti", 0.2838, 0.3198, 0.716], ["Lu", 0.9996, 0.3457, 0.933], ["Ti", 0.0193, 0.6236, 0.8151], ["O", 0.5048, 0.344, 0.8008], ["O", 0.1864, 0.8648, 0.6474], ["O", 0.2947, 0.6489, 0.6485], ["O", 0.3633, 0.2844, 0.8576], ["O", 0.9372, 0.6331, 0.8487], ["Ti", 0.5193, 0.8414, 0.938], ["O", 0.6842, 0.8485, 0.65], ["O", 0.2109, 0.5399, 0.9185], ["O", 0.9309, 0.9482, 0.8582], ["Ti", 0.7623, 0.749, 0.6758], ["Ti", 0.3384, 0.195, 0.9236], ["O", 0.1818, 0.774, 0.8026], ["O", 0.3586, 0.3725, 0.9133], ["O", 0.0711, 0.4894, 0.8194], ["O", 0.4823, 0.7721, 0.8584], ["Ti", 0.8535, 0.2122, 0.8751], ["O", 0.699, 0.6091, 0.7605], ["O", 0.6819, 0.348, 0.6493], ["O", 0.2936, 0.4995, 0.8679], ["Ti", 0.1874, 0.6895, 0.9397], ["Ti", 0.8479, 0.3388, 0.6723], ["Lu", 0.1271, 0.1313, 0.8681], ["Ti", 0.5845, 0.4279, 0.6706], ["O", 0.3536, 0.8127, 0.9149], ["O", 0.5001, 0.5207, 0.9602], ["O", 0.673, 0.3144, 0.9603], ["O", 0.0365, 0.5261, 0.9594], ["O", 0.8534, 0.0468, 0.6948], ["O", 0.9422, 0.7968, 0.6874], ["O", 0.9918, 0.7035, 0.7381], ["Ti", 0.1135, 0.4569, 0.855], ["O", 0.7644, 0.6409, 0.646], ["O", 0.7109, 0.8068, 0.8244], ["O", 0.4672, 0.5362, 0.8242], ["O", 0.9696, 0.8195, 0.8011], ["O", 0.4862, 0.6733, 0.9171], ["O", 0.4236, 0.6043, 0.7748], ["Ti", 0.0993, 0.1566, 0.7744], ["O", 0.667, 0.8501, 0.9614], ["O", 0.6744, 0.8167, 0.7051], ["O", 0.9495, 0.0758, 0.7998], ["O", 0.5029, 0.0492, 0.7425], ["Lu", 0.5093, 0.7514, 0.8106], ["O", 0.6595, 0.9561, 0.9135], ["Ti", 0.1991, 0.9486, 0.7993], ["O", 0.7742, 0.2407, 0.9098], ["Lu", 0.5476, 0.6405, 0.7353], ["O", 0.3469, 0.6887, 0.9627], ["O", 0.4733, 0.8613, 0.6951], ["O", 0.0214, 0.0279, 0.6476], ["Lu", 0.0199, 0.8582, 0.9343], ["O", 0.4795, 0.454, 0.646], ["O", 0.1623, 0.6798, 0.6915], ["Ti", 0.785, 0.9548, 0.7342], ["Ti", 0.8854, 0.7277, 0.765], ["O", 0.8471, 0.1712, 0.6476], ["O", 0.794, 0.5412, 0.9038], ["O", 0.0719, 0.7126, 0.9119], ["Ti", 0.6316, 0.963, 0.6754], ["O", 0.17, 0.8249, 0.9614], ["O", 0.9754, 0.9991, 0.9599], ["O", 0.8591, 0.4855, 0.6939], ["O", 0.9848, 0.4273, 0.8866], ["Lu", 0.6772, 0.6197, 0.9268], ["Ti", 0.197, 0.0355, 0.6679], ["Ti", 0.6606, 0.1354, 0.829], ["O", 0.1993, 0.0499, 0.8318], ["Lu", 0.6991, 0.8416, 0.8742], ["O", 0.4583, 0.2878, 0.6955], ["Ti", 0.5411, 0.1739, 0.7129], ["Ti", 0.8941, 0.9163, 0.8203], ["O", 0.823, 0.8427, 0.9141], ["Ti", 0.628, 0.0455, 0.7676], ["O", 0.4966, 0.9588, 0.6475], ["O", 0.1841, 0.3654, 0.9595], ["O", 0.165, 0.0409, 0.7692], ["O", 0.3202, 0.1507, 0.6443], ["O", 0.6924, 0.2157, 0.7912]]}, "structure_after_r2scan": {"lattice_angstrom": [[9.567, 5.524, 0.0], [-9.567, 5.524, 0.0], [0.0, 0.0, 46.148]], "sites_fractional": [["Ga", 0.9987, 0.4988, 0.6065], ["Ga", 0.1646, 0.8349, 0.6074], ["Ga", 0.0011, 0.0027, 0.6081], ["Ga", 0.1668, 0.335, 0.6079], ["Ga", 0.3298, 0.6649, 0.6088], ["Ga", 0.3341, 0.1664, 0.6061], ["Ga", 0.5001, 0.495, 0.6085], ["Ga", 0.6654, 0.8317, 0.6089], ["Ga", 0.4954, 0.9938, 0.6083], ["Ga", 0.6667, 0.3302, 0.6071], ["Ga", 0.8266, 0.664, 0.608], ["Ga", 0.8353, 0.1659, 0.6072], ["N", 0.1648, 0.6675, 0.5941], ["N", 0.3334, 0.9986, 0.5934], ["N", 0.1671, 0.169, 0.5937], ["N", 0.3348, 0.5004, 0.595], ["N", 0.4979, 0.8287, 0.5945], ["N", 0.5015, 0.3304, 0.5931], ["N", 0.6617, 0.6652, 0.5939], ["N", 0.8327, 0.998, 0.5943], ["N", 0.6646, 0.1609, 0.5947], ["N", 0.8326, 0.5006, 0.5939], ["N", 0.9956, 0.8326, 0.5948], ["N", 0.0002, 0.333, 0.5931], ["Ga", 0.1667, 0.667, 0.5518], ["Ga", 0.3338, 0.9998, 0.5515], ["Ga", 0.1665, 0.1673, 0.5516], ["Ga", 0.3339, 0.5003, 0.5523], ["Ga", 0.4999, 0.8324, 0.5522], ["Ga", 0.5004, 0.3333, 0.5514], ["Ga", 0.6656, 0.6667, 0.5519], ["Ga", 0.8331, 0.9994, 0.552], ["Ga", 0.6661, 0.1656, 0.552], ["Ga", 0.8333, 0.5005, 0.5517], ["Ga", 0.9991, 0.8332, 0.5521], ["Ga", 0.0003, 0.3332, 0.5513], ["N", 0.0, 0.5, 0.5378], ["N", 0.1667, 0.8333, 0.5378], ["N", 0.0, 0.0, 0.5378], ["N", 0.1667, 0.3333, 0.5378], ["N", 0.3333, 0.6667, 0.5378], ["N", 0.3333, 0.1667, 0.5378], ["N", 0.5, 0.5, 0.5378], ["N", 0.6667, 0.8333, 0.5378], ["N", 0.5, 0.0, 0.5378], ["N", 0.6667, 0.3333, 0.5378], ["N", 0.8333, 0.6667, 0.5378], ["N", 0.8333, 0.1667, 0.5378], ["Ga", 0.0, 0.5, 0.4954], ["Ga", 0.1667, 0.8333, 0.4954], ["Ga", 0.0, 0.0, 0.4954], ["Ga", 0.1667, 0.3333, 0.4954], ["Ga", 0.3333, 0.6667, 0.4954], ["Ga", 0.3333, 0.1667, 0.4954], ["Ga", 0.5, 0.5, 0.4954], ["Ga", 0.6667, 0.8333, 0.4954], ["Ga", 0.5, 0.0, 0.4954], ["Ga", 0.6667, 0.3333, 0.4954], ["Ga", 0.8333, 0.6667, 0.4954], ["Ga", 0.8333, 0.1667, 0.4954], ["N", 0.1667, 0.6667, 0.4816], ["N", 0.3333, 1.0, 0.4816], ["N", 0.1667, 0.1667, 0.4816], ["N", 0.3333, 0.5, 0.4816], ["N", 0.5, 0.8333, 0.4816], ["N", 0.5, 0.3333, 0.4816], ["N", 0.6667, 0.6667, 0.4816], ["N", 0.8333, 1.0, 0.4816], ["N", 0.6667, 0.1667, 0.4816], ["N", 0.8333, 0.5, 0.4816], ["N", 0.0, 0.8333, 0.4816], ["N", 1.0, 0.3333, 0.4816], ["Ga", 0.1667, 0.6667, 0.4392], ["Ga", 0.3333, 1.0, 0.4392], ["Ga", 0.1667, 0.1667, 0.4392], ["Ga", 0.3333, 0.5, 0.4392], ["Ga", 0.5, 0.8333, 0.4392], ["Ga", 0.5, 0.3333, 0.4392], ["Ga", 0.6667, 0.6667, 0.4392], ["Ga", 0.8333, 1.0, 0.4392], ["Ga", 0.6667, 0.1667, 0.4392], ["Ga", 0.8333, 0.5, 0.4392], ["Ga", 0.0, 0.8333, 0.4392], ["Ga", 1.0, 0.3333, 0.4392], ["N", 0.0, 0.5, 0.4253], ["N", 0.1667, 0.8333, 0.4253], ["N", 0.0, 0.0, 0.4253], ["N", 0.1667, 0.3333, 0.4253], ["N", 0.3333, 0.6667, 0.4253], ["N", 0.3333, 0.1667, 0.4253], ["N", 0.5, 0.5, 0.4253], ["N", 0.6667, 0.8333, 0.4253], ["N", 0.5, 0.0, 0.4253], ["N", 0.6667, 0.3333, 0.4253], ["N", 0.8333, 0.6667, 0.4253], ["N", 0.8333, 0.1667, 0.4253], ["Ga", 0.0, 0.5, 0.3829], ["Ga", 0.1667, 0.8333, 0.3829], ["Ga", 0.0, 0.0, 0.3829], ["Ga", 0.1667, 0.3333, 0.3829], ["Ga", 0.3333, 0.6667, 0.3829], ["Ga", 0.3333, 0.1667, 0.3829], ["Ga", 0.5, 0.5, 0.3829], ["Ga", 0.6667, 0.8333, 0.3829], ["Ga", 0.5, 0.0, 0.3829], ["Ga", 0.6667, 0.3333, 0.3829], ["Ga", 0.8333, 0.6667, 0.3829], ["Ga", 0.8333, 0.1667, 0.3829], ["N", 0.1667, 0.6667, 0.369], ["N", 0.3333, 1.0, 0.369], ["N", 0.1667, 0.1667, 0.369], ["N", 0.3333, 0.5, 0.369], ["N", 0.5, 0.8333, 0.369], ["N", 0.5, 0.3333, 0.369], ["N", 0.6667, 0.6667, 0.369], ["N", 0.8333, 1.0, 0.369], ["N", 0.6667, 0.1667, 0.369], ["N", 0.8333, 0.5, 0.369], ["N", 0.0, 0.8333, 0.369], ["N", 1.0, 0.3333, 0.369], ["H", 0.3333, 1.0, 0.3469], ["H", 0.1667, 0.1667, 0.3469], ["H", 0.3333, 0.5, 0.3469], ["H", 0.5, 0.8333, 0.3469], ["H", 0.6667, 0.6667, 0.3469], ["H", 0.6667, 0.1667, 0.3469], ["H", 0.8333, 0.5, 0.3469], ["H", 0.0, 0.8333, 0.3469], ["H", 1.0, 0.3333, 0.3469], ["Ga", 0.003, 0.504, 0.9997], ["Ga", 0.1693, 0.835, 0.0014], ["Ga", 0.998, 0.0012, 1.0], ["Ga", 0.1684, 0.3361, 0.9999], ["Ga", 0.3353, 0.669, 0.0026], ["Ga", 0.3331, 0.168, 0.0001], ["Ga", 0.5016, 0.5028, 0.0003], ["Ga", 0.6676, 0.8339, 0.0014], ["Ga", 0.5037, 0.0016, 0.9995], ["Ga", 0.6681, 0.3332, 0.0], ["Ga", 0.8352, 0.6692, 0.9981], ["Ga", 0.8341, 0.1649, 0.0001], ["N", 0.1675, 0.668, 0.015], ["N", 0.3374, 0.0027, 0.0135], ["N", 0.1657, 0.1679, 0.0135], ["N", 0.3345, 0.5008, 0.0145], ["N", 0.502, 0.8365, 0.0148], ["N", 0.5012, 0.3348, 0.0134], ["N", 0.669, 0.6676, 0.0139], ["N", 0.8336, 0.0003, 0.0148], ["N", 0.6688, 0.167, 0.014], ["N", 0.8348, 0.502, 0.0129], ["N", 0.0018, 0.8359, 0.0136], ["N", 0.0005, 0.3349, 0.0133], ["Ga", 0.1663, 0.6665, 0.0567], ["Ga", 0.3344, 0.0005, 0.056], ["Ga", 0.1662, 0.1668, 0.0559], ["Ga", 0.3335, 0.4997, 0.0565], ["Ga", 0.5006, 0.8344, 0.0566], ["Ga", 0.5003, 0.3337, 0.0559], ["Ga", 0.6674, 0.6668, 0.0561], ["Ga", 0.8335, 0.0002, 0.0565], ["Ga", 0.667, 0.1665, 0.0561], ["Ga", 0.8337, 0.5007, 0.0556], ["Ga", 0.9996, 0.8335, 0.0559], ["Ga", 0.0, 0.3336, 0.0558], ["N", 0.0, 0.5, 0.0701], ["N", 0.1667, 0.8333, 0.0701], ["N", 0.0, 0.0, 0.0701], ["N", 0.1667, 0.3333, 0.0701], ["N", 0.3333, 0.6667, 0.0701], ["N", 0.3333, 0.1667, 0.0701], ["N", 0.5, 0.5, 0.0701], ["N", 0.6667, 0.8333, 0.0701], ["N", 0.5, 0.0, 0.0701], ["N", 0.6667, 0.3333, 0.0701], ["N", 0.8333, 0.6667, 0.0701], ["N", 0.8333, 0.1667, 0.0701], ["Ga", 0.0, 0.5, 0.1126], ["Ga", 0.1667, 0.8333, 0.1126], ["Ga", 0.0, 0.0, 0.1126], ["Ga", 0.1667, 0.3333, 0.1126], ["Ga", 0.3333, 0.6667, 0.1126], ["Ga", 0.3333, 0.1667, 0.1126], ["Ga", 0.5, 0.5, 0.1126], ["Ga", 0.6667, 0.8333, 0.1126], ["Ga", 0.5, 0.0, 0.1126], ["Ga", 0.6667, 0.3333, 0.1126], ["Ga", 0.8333, 0.6667, 0.1126], ["Ga", 0.8333, 0.1667, 0.1126], ["N", 0.1667, 0.6667, 0.1264], ["N", 0.3333, 1.0, 0.1264], ["N", 0.1667, 0.1667, 0.1264], ["N", 0.3333, 0.5, 0.1264], ["N", 0.5, 0.8333, 0.1264], ["N", 0.5, 0.3333, 0.1264], ["N", 0.6667, 0.6667, 0.1264], ["N", 0.8333, 1.0, 0.1264], ["N", 0.6667, 0.1667, 0.1264], ["N", 0.8333, 0.5, 0.1264], ["N", 0.0, 0.8333, 0.1264], ["N", 1.0, 0.3333, 0.1264], ["Ga", 0.1667, 0.6667, 0.1688], ["Ga", 0.3333, 1.0, 0.1688], ["Ga", 0.1667, 0.1667, 0.1688], ["Ga", 0.3333, 0.5, 0.1688], ["Ga", 0.5, 0.8333, 0.1688], ["Ga", 0.5, 0.3333, 0.1688], ["Ga", 0.6667, 0.6667, 0.1688], ["Ga", 0.8333, 1.0, 0.1688], ["Ga", 0.6667, 0.1667, 0.1688], ["Ga", 0.8333, 0.5, 0.1688], ["Ga", 0.0, 0.8333, 0.1688], ["Ga", 1.0, 0.3333, 0.1688], ["N", 0.0, 0.5, 0.1827], ["N", 0.1667, 0.8333, 0.1827], ["N", 0.0, 0.0, 0.1827], ["N", 0.1667, 0.3333, 0.1827], ["N", 0.3333, 0.6667, 0.1827], ["N", 0.3333, 0.1667, 0.1827], ["N", 0.5, 0.5, 0.1827], ["N", 0.6667, 0.8333, 0.1827], ["N", 0.5, 0.0, 0.1827], ["N", 0.6667, 0.3333, 0.1827], ["N", 0.8333, 0.6667, 0.1827], ["N", 0.8333, 0.1667, 0.1827], ["Ga", 0.0, 0.5, 0.2251], ["Ga", 0.1667, 0.8333, 0.2251], ["Ga", 0.0, 0.0, 0.2251], ["Ga", 0.1667, 0.3333, 0.2251], ["Ga", 0.3333, 0.6667, 0.2251], ["Ga", 0.3333, 0.1667, 0.2251], ["Ga", 0.5, 0.5, 0.2251], ["Ga", 0.6667, 0.8333, 0.2251], ["Ga", 0.5, 0.0, 0.2251], ["Ga", 0.6667, 0.3333, 0.2251], ["Ga", 0.8333, 0.6667, 0.2251], ["Ga", 0.8333, 0.1667, 0.2251], ["N", 0.1667, 0.6667, 0.239], ["N", 0.3333, 1.0, 0.239], ["N", 0.1667, 0.1667, 0.239], ["N", 0.3333, 0.5, 0.239], ["N", 0.5, 0.8333, 0.239], ["N", 0.5, 0.3333, 0.239], ["N", 0.6667, 0.6667, 0.239], ["N", 0.8333, 1.0, 0.239], ["N", 0.6667, 0.1667, 0.239], ["N", 0.8333, 0.5, 0.239], ["N", 0.0, 0.8333, 0.239], ["N", 1.0, 0.3333, 0.239], ["H", 0.3333, 1.0, 0.2611], ["H", 0.1667, 0.1667, 0.2611], ["H", 0.3333, 0.5, 0.2611], ["H", 0.5, 0.8333, 0.2611], ["H", 0.6667, 0.6667, 0.2611], ["H", 0.6667, 0.1667, 0.2611], ["H", 0.8333, 0.5, 0.2611], ["H", 0.0, 0.8333, 0.2611], ["H", 1.0, 0.3333, 0.2611], ["O", 0.596, 0.589, 0.8787], ["O", 0.1599, 0.3522, 0.6481], ["O", 0.6915, 0.3122, 0.7353], ["O", 0.4922, 0.1233, 0.8457], ["O", 0.6468, 0.591, 0.6964], ["Ti", 0.9672, 0.6574, 0.7006], ["O", 0.667, 0.122, 0.6896], ["O", 0.2832, 0.4885, 0.7019], ["O", 0.2799, 0.9708, 0.6937], ["Ti", 0.9369, 0.569, 0.8862], ["Ti", 0.8347, 0.0003, 0.936], ["Ti", 0.1713, 0.495, 0.6708], ["O", 0.1666, 0.0474, 0.9076], ["O", 0.3532, 0.0491, 0.7954], ["Ti", 0.2894, 0.8321, 0.6746], ["O", 0.0211, 0.2515, 0.8574], ["Ti", 0.4359, 0.4633, 0.8616], ["Lu", 0.6721, 0.3728, 0.7767], ["Ti", 0.3321, 0.6786, 0.8852], ["O", 0.9943, 0.4742, 0.6465], ["O", 0.1789, 0.6433, 0.8655], ["Ti", 0.6174, 0.1727, 0.9352], ["O", 0.8458, 0.1551, 0.9601], ["O", 0.9469, 0.1348, 0.9088], ["O", 0.7851, 0.0976, 0.7514], ["O", 0.7791, 0.2794, 0.8483], ["O", 0.0937, 0.2601, 0.7436], ["Ti", 0.3816, 0.17, 0.8263], ["O", 0.5241, 0.0029, 0.9588], ["Ti", 0.3911, 0.4242, 0.7876], ["O", 0.5983, 0.8467, 0.7558], ["O", 0.3902, 0.3837, 0.7444], ["O", 0.5526, 0.9469, 0.8064], ["O", 0.8617, 0.5457, 0.7894], ["O", 0.8509, 0.8542, 0.7497], ["Ti", 0.9924, 0.1622, 0.6727], ["O", 0.8379, 0.6816, 0.9588], ["O", 0.3159, 0.1617, 0.9608], ["O", 0.1687, 0.177, 0.6921], ["O", 0.718, 0.0353, 0.8573], ["O", 0.9954, 0.3336, 0.6899], ["O", 0.2181, 0.3013, 0.7995], ["Ti", 0.3381, 0.4906, 0.9379], ["O", 0.4813, 0.1719, 0.9133], ["Ti", 0.2406, 0.3223, 0.72], ["Lu", 0.9952, 0.3383, 0.9328], ["Ti", 0.006, 0.6141, 0.8155], ["O", 0.4849, 0.3239, 0.8008], ["O", 0.171, 0.8614, 0.6469], ["O", 0.2893, 0.6494, 0.6486], ["O", 0.3449, 0.268, 0.8577], ["O", 0.9317, 0.6291, 0.8496], ["Ti", 0.5146, 0.8354, 0.9377], ["O", 0.6746, 0.8443, 0.6495], ["O", 0.2059, 0.5324, 0.9185], ["O", 0.9152, 0.9356, 0.8585], ["Ti", 0.7585, 0.753, 0.6759], ["Ti", 0.3304, 0.1869, 0.9233], ["O", 0.1584, 0.7673, 0.8014], ["O", 0.3527, 0.3648, 0.9134], ["O", 0.06, 0.4814, 0.8196], ["O", 0.4719, 0.7594, 0.8587], ["Ti", 0.838, 0.204, 0.875], ["O", 0.6636, 0.578, 0.7622], ["O", 0.6945, 0.3362, 0.6467], ["O", 0.283, 0.4869, 0.8679], ["Ti", 0.1823, 0.683, 0.94], ["Ti", 0.8521, 0.3402, 0.669], ["Lu", 0.1079, 0.1194, 0.8692], ["Ti", 0.6195, 0.4351, 0.6712], ["O", 0.3483, 0.8055, 0.915], ["O", 0.4953, 0.516, 0.9605], ["O", 0.6641, 0.3096, 0.9605], ["O", 0.033, 0.5188, 0.9597], ["O", 0.8808, 0.0448, 0.6982], ["O", 0.936, 0.8005, 0.6895], ["O", 0.955, 0.6717, 0.7386], ["Ti", 0.1042, 0.4473, 0.855], ["O", 0.7786, 0.6504, 0.6467], ["O", 0.6945, 0.7942, 0.8246], ["O", 0.458, 0.5232, 0.8242], ["O", 0.9459, 0.8082, 0.7999], ["O", 0.4821, 0.667, 0.9173], ["O", 0.409, 0.5901, 0.7746], ["Ti", 0.0758, 0.1645, 0.7776], ["O", 0.6626, 0.8463, 0.9616], ["O", 0.6567, 0.8209, 0.7032], ["O", 0.9251, 0.0686, 0.8016], ["O", 0.4946, 0.0426, 0.7436], ["Lu", 0.4917, 0.7344, 0.811], ["O", 0.6556, 0.9472, 0.9132], ["Ti", 0.1704, 0.9406, 0.7972], ["O", 0.7678, 0.2308, 0.9112], ["Lu", 0.5291, 0.6326, 0.734], ["O", 0.3426, 0.6842, 0.9627], ["O", 0.4381, 0.8379, 0.6957], ["O", 0.0217, 0.0312, 0.6482], ["Lu", 0.0136, 0.8498, 0.9336], ["O", 0.5039, 0.4506, 0.6466], ["O", 0.1361, 0.6654, 0.6906], ["Ti", 0.7734, 0.9465, 0.7335], ["Ti", 0.8507, 0.6993, 0.7659], ["O", 0.8553, 0.178, 0.6473], ["O", 0.7854, 0.529, 0.9045], ["O", 0.0645, 0.7013, 0.9122], ["Ti", 0.5944, 0.9357, 0.6757], ["O", 0.1651, 0.8189, 0.9614], ["O", 0.971, 0.9895, 0.96], ["O", 0.8296, 0.481, 0.6894], ["O", 0.9765, 0.418, 0.8869], ["Lu", 0.671, 0.6117, 0.927], ["Ti", 0.19, 0.0368, 0.6689], ["Ti", 0.6384, 0.114, 0.8304], ["O", 0.1755, 0.0366, 0.8309], ["Lu", 0.6884, 0.8289, 0.8746], ["O", 0.5102, 0.2844, 0.6932], ["Ti", 0.5683, 0.1766, 0.7147], ["Ti", 0.8768, 0.906, 0.8204], ["O", 0.8169, 0.833, 0.9143], ["Ti", 0.6114, 0.0249, 0.7685], ["O", 0.4729, 0.9465, 0.6476], ["O", 0.1807, 0.3606, 0.9598], ["O", 0.1313, 0.044, 0.7692], ["O", 0.3187, 0.148, 0.6456], ["O", 0.6785, 0.1959, 0.7935]]}, "definitions": "The barrier for holes is the channel's valence edge less the insulator's, and that for electrons is the insulator's conduction edge less the channel's. By our own rule, the glass's valence edge passes over one filled level for every 20 anions, which in oxides usually puts it 0.2 to 0.7 eV under the highest, and with nitrogen can put it further. Its conduction edge passes over up to as many empty levels that are spread over fewer than ten atoms.", "run_times": ["r²SCAN and HSE06 on the channel's crystal (4 atoms): 11 s on 16 vCPUs (Intel Xeon).", "melt, quench and vibrations of the glass with PET-MAD, 6 runs (116 atoms): 1,855 to 2,951 s each on 4 vCPUs (AMD EPYC).", "r²SCAN relaxation of the glass in the DFT code, 6 runs (116 atoms): 301 to 1,488 s each on 16 vCPUs (Intel Xeon).", "levels of the glass in the DFT code, once with HSE06 and twice with dielectric-dependent PBE0, 6 runs (116 atoms): 698 to 1,049 s each on 16 vCPUs (Intel Xeon).", "melt and quench of the insulator on the channel with PET-MAD, 10 runs (293 atoms): 819 to 1,983 s each on 16 vCPUs (AMD EPYC, Intel Xeon).", "r²SCAN relaxation of the stack in the DFT code, 10 runs (383 atoms): 527 to 1,035 s each on 16 vCPUs (Intel Xeon)."]}